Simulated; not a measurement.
{"material": "amorphous SiO₂/largely crystalline HfO₂ with an oxide layer of 75% Li and 25% Y", "family": "dipole layers between amorphous silica and largely crystalline hafnia", "design": {"dopant": "Y", "codopant": "Li", "share": 75}, "added_cations_1e14_per_cm2": {"Li": 5.44, "Y": 1.81}, "method": "Learned potentials made this structure. NEP89 quenched the two films, and PET-MAD relaxed them, and then, with every mass set to 25 u, melted the middle of the stack at 5000 K, held it at 3200 K for 4.5 ps, cooled it to 1400 K in 9 ps and then to 100 K, and relaxed it. r²SCAN at 500 eV (PAW, Γ point, dipole correction) then relaxed it for up to 12 steps, towards 0.12 eV/Å. Atoms tagged 0 stayed where the potentials put them, and those tagged 2 moved as one body. The undoped stacks' and crystalline oxides' values were calculated beforehand in the DFT code, with the same PAW files. A threshold shift is the vacuum step of a blank, which is the same stack with a layer of HfO₂, less this stack's.", "check_against_measurements": "This method missed its check: for six elements, differences between mean shifts were 0.32 V off, where 0.25 was allowed and predicting no change gives 0.44. That supports a large change's direction, and not its size. The other quantities are unchecked. No measured shift was compared for Li. Measured with Y alone, in other stacks: −0.14 V for 0.1 nm of its oxide, and −0.22 V for 0.7 nm (Zheng et al., IEEE Transactions on Electron Devices, 2022).", "limits": "There is no silicon channel, gate metal or fixed charge, and the layer was put at the interface by hand. The potentials have no explicit long-range electrostatics. PET-MAD's energies favour large dipoles more than r²SCAN's do, so it probably exaggerates differences between layers. The slab's free faces can set its gap. The melt's height is fixed by an assumed volume for each oxide, which the added thickness mostly repeats.", "note": "This is one small glass. Its step scatters from glass to glass by 0.6 to 1.2 V, depending on the layer, so only the mean of many is a prediction. A state's shares are as the DFT code divides it among the atoms, and another division would give other shares.", "zero_of_the_shifts": "The blank only adds HfO₂ to HfO₂, which should shift nothing, yet its vacuum step lies 0.26 ± 0.05 V from that of the stack with no layer, for an unknown cause. So the zero of these shifts is unsure by about that much, and those from the blank were mostly more negative than the measured ones.", "threshold_shift_of_all_cells_V": {"mean": -0.751, "standard_error": 0.082, "cells": 127, "mean_from_the_stack_with_no_layer": -0.49}, "r2SCAN": {"vacuum_step_hafnia_less_silica_eV": -1.222, "slab_gap_eV": 4.029, "highest_filled_state_shares": {"O": 0.94, "Si": 0.04, "Hf": 0.0, "Li": 0.0, "Y": 0.02}, "lowest_empty_state_shares": {"O": 0.46, "Si": 0.02, "Hf": 0.37, "Li": 0.07, "Y": 0.08}, "threshold_shift_V": -0.13, "largest_force_left_eV_per_angstrom": 0.064, "dopants": {"Li": {"effective_coordination_number": 3.1, "oxygen_bond_angstrom": 1.955, "share_of_its_oxygens_on_Si": 0.35, "share_of_its_oxygens_on_Hf": 0.76}, "Y": {"effective_coordination_number": 4.61, "oxygen_bond_angstrom": 2.234, "share_of_its_oxygens_on_Si": 0.56, "share_of_its_oxygens_on_Hf": 0.44}}, "Si_O_Si_bridges": 42, "oxygens_on_one_Si": 12, "O_O_bonds": 0}, "structure_from_the_learned_potentials": {"cell_angstrom": [10.5, 10.5, 28.0], "elements": "O O O O Si O O Si O Si O Si O O O O O Si Si O O Si Si Si O Si O O O Si O O O Si Si O O O Si O Si O O Si O Si O O Si O O O O O Si O O O O O O Si O Si Si O O O Si O O Si O O Hf O O O O O Hf O Hf Hf O O O Hf Hf O Hf Hf O O Hf Hf O O O O O O O O O Hf O O Hf Hf O O O O O O O Hf O O O Hf Hf Hf O Hf Hf O O O Hf O O O Hf O O O Hf O Hf O Hf O Li Li O Li Li Y Y O Li Li O O O O", "tags": "11101010110011101010101001111111010100000111000000000001100111001111000111221212221211212222211111112212122121221211212111211122221221122111212211111111111111", "positions_angstrom": [[2.636, 7.492, 12.34], [7.637, 8.256, 9.732], [10.163, 2.426, 12.13], [5.884, 2.443, 5.606], [1.101, 2.861, 12.8], [0.564, 1.267, 5.521], [7.309, 2.464, 11.837], [8.22, 1.629, 8.406], [9.047, 6.19, 9.537], [4.259, 7.496, 11.909], [4.979, 0.571, 7.372], [3.121, 4.092, 7.789], [5.071, 1.281, 12.514], [0.172, 9.483, 9.29], [0.975, 9.345, 11.688], [8.508, 2.124, 5.367], [9.1, 10.358, 11.308], [9.2, 8.319, 5.983], [1.478, 8.606, 9.009], [8.0, 7.351, 5.377], [5.826, 0.963, 10.01], [5.835, 0.018, 8.625], [8.725, 5.398, 15.29], [1.862, 1.843, 8.883], [3.276, 1.653, 5.737], [4.218, 8.056, 9.051], [8.738, 2.243, 9.802], [3.238, 4.606, 9.379], [10.483, 6.706, 11.906], [1.228, 7.676, 11.523], [8.904, 4.465, 11.379], [1.423, 7.3, 9.966], [7.012, 6.582, 7.654], [9.11, 6.071, 11.164], [3.934, 6.487, 6.276], [3.001, 9.116, 9.308], [9.583, 1.3, 7.603], [5.411, 6.386, 5.582], [4.66, 1.943, 6.556], [0.157, 7.94, 5.334], [6.974, 6.236, 6.053], [0.832, 1.252, 10.089], [3.184, 2.022, 9.784], [8.818, 2.851, 11.292], [1.915, 0.639, 7.792], [9.534, 1.0, 6.0], [1.792, 3.168, 7.921], [2.84, 7.321, 5.417], [8.152, 7.243, 8.615], [7.395, 0.229, 8.218], [2.162, 9.77, 5.531], [4.149, 7.168, 7.718], [7.429, 4.682, 5.735], [3.195, 5.057, 6.501], [1.643, 8.293, 5.914], [4.959, 3.376, 11.039], [4.4, 7.107, 10.342], [9.048, 9.944, 5.732], [7.467, 2.858, 7.648], [7.929, 6.741, 12.025], [4.99, 6.4, 12.82], [5.82, 1.985, 11.29], [4.41, 3.12, 7.645], [1.981, 0.748, 6.146], [3.412, 3.445, 10.536], [2.308, 3.426, 11.769], [5.471, 9.02, 8.874], [0.875, 4.074, 13.835], [7.337, 3.072, 6.04], [9.196, 7.953, 7.586], [1.437, 8.235, 7.511], [0.034, 10.37, 10.628], [2.227, 8.024, 17.051], [0.396, 3.329, 19.009], [2.218, 0.571, 22.238], [0.466, 6.97, 22.662], [5.093, 7.691, 15.728], [2.222, 9.818, 20.654], [6.324, 9.744, 17.18], [5.719, 9.825, 20.65], [9.217, 0.572, 22.236], [5.718, 7.298, 20.851], [0.061, 7.381, 17.352], [5.718, 0.575, 22.234], [3.081, 5.902, 15.079], [6.179, 2.661, 17.374], [5.718, 2.048, 20.844], [6.861, 3.321, 15.405], [7.469, 8.412, 21.134], [7.469, 4.53, 22.607], [5.718, 5.824, 22.239], [0.47, 3.157, 21.136], [3.97, 4.529, 22.61], [6.679, 1.352, 15.181], [7.3, 8.461, 15.877], [2.311, 1.015, 15.68], [3.579, 0.407, 17.47], [0.954, 5.409, 17.477], [10.202, 6.107, 15.389], [2.074, 3.191, 16.48], [0.468, 4.527, 22.607], [9.219, 7.293, 20.841], [0.467, 8.628, 18.91], [7.471, 6.972, 22.661], [6.002, 6.487, 18.306], [7.469, 3.162, 21.133], [2.218, 7.29, 20.848], [9.196, 8.668, 16.563], [3.967, 8.41, 21.138], [9.271, 4.519, 18.523], [7.469, 9.78, 22.609], [0.467, 9.777, 22.604], [3.582, 5.479, 18.084], [2.218, 2.041, 20.846], [4.194, 1.586, 15.245], [5.641, 4.012, 13.967], [3.966, 6.97, 22.666], [4.35, 7.2, 17.594], [9.22, 2.043, 20.846], [7.508, 3.788, 19.062], [4.013, 3.191, 19.008], [2.242, 4.004, 18.432], [3.968, 3.161, 21.136], [5.048, 5.826, 14.714], [5.026, 8.907, 12.151], [2.219, 9.612, 18.367], [2.218, 5.821, 22.239], [5.718, 4.576, 20.652], [3.968, 1.72, 22.662], [3.97, 9.779, 22.611], [5.638, 4.445, 18.426], [7.467, 1.722, 22.659], [9.216, 9.821, 20.651], [1.059, 0.218, 17.097], [5.419, 1.021, 16.781], [9.219, 4.57, 20.65], [0.468, 1.719, 22.665], [1.653, 1.608, 13.704], [1.459, 4.883, 15.499], [3.982, 8.596, 18.983], [9.218, 5.823, 22.233], [9.17, 6.437, 18.318], [0.469, 8.407, 21.133], [2.221, 4.569, 20.655], [4.392, 2.664, 13.616], [5.542, 9.614, 18.883], [2.88, 9.88, 14.622], [7.146, 4.871, 12.634], [2.816, 8.107, 15.196], [7.475, 8.837, 11.718], [5.064, 10.236, 13.921], [5.64, 4.778, 16.358], [1.923, 10.306, 13.037], [9.86, 10.114, 17.753], [7.064, 9.216, 14.122], [7.539, 6.52, 15.311], [8.262, 4.328, 14.172], [8.577, 4.3, 16.559]]}, "structure_after_r2SCAN": {"cell_angstrom": [10.5, 10.5, 28.0], "elements": "O O O O Si O O Si O Si O Si O O O O O Si Si O O Si Si Si O Si O O O Si O O O Si Si O O O Si O Si O O Si O Si O O Si O O O O O Si O O O O O O Si O Si Si O O O Si O O Si O O Hf O O O O O Hf O Hf Hf O O O Hf Hf O Hf Hf O O Hf Hf O O O O O O O O O Hf O O Hf Hf O O O O O O O Hf O O O Hf Hf Hf O Hf Hf O O O Hf O O O Hf O O O Hf O Hf O Hf O Li Li O Li Li Y Y O Li Li O O O O", "tags": "11101010110011101010101001111111010100000111000000000001100111001111000111221212221211212222211111112212122121221211212111211122221221122111212211111111111111", "positions_angstrom": [[2.601, 7.526, 12.332], [7.627, 8.263, 9.72], [10.142, 2.481, 12.092], [5.884, 2.443, 5.606], [1.068, 2.933, 12.766], [0.564, 1.267, 5.521], [7.283, 2.449, 11.831], [8.22, 1.629, 8.406], [9.04, 6.201, 9.541], [4.218, 7.518, 11.895], [4.979, 0.571, 7.372], [3.121, 4.092, 7.789], [5.01, 1.312, 12.491], [0.153, 9.497, 9.272], [0.934, 9.361, 11.672], [8.508, 2.124, 5.367], [9.074, 10.388, 11.28], [9.2, 8.319, 5.983], [1.46, 8.62, 9.005], [8.0, 7.351, 5.377], [5.816, 0.962, 10.008], [5.835, 0.018, 8.625], [8.639, 5.462, 15.225], [1.862, 1.843, 8.883], [3.276, 1.653, 5.737], [4.198, 8.067, 9.044], [8.722, 2.261, 9.796], [3.235, 4.62, 9.366], [10.459, 6.712, 11.903], [1.192, 7.694, 11.516], [8.819, 4.492, 11.366], [1.389, 7.316, 9.962], [7.012, 6.582, 7.654], [9.076, 6.092, 11.17], [3.934, 6.487, 6.276], [2.982, 9.129, 9.305], [9.583, 1.3, 7.603], [5.411, 6.386, 5.582], [4.66, 1.943, 6.556], [0.157, 7.94, 5.334], [6.974, 6.236, 6.053], [0.818, 1.264, 10.075], [3.178, 2.029, 9.788], [8.777, 2.877, 11.284], [1.915, 0.639, 7.792], [9.534, 1.0, 6.0], [1.792, 3.168, 7.921], [2.84, 7.321, 5.417], [8.152, 7.243, 8.615], [7.395, 0.229, 8.218], [2.162, 9.77, 5.531], [4.149, 7.168, 7.718], [7.429, 4.682, 5.735], [3.195, 5.057, 6.501], [1.643, 8.293, 5.914], [4.958, 3.392, 11.001], [4.357, 7.119, 10.332], [9.048, 9.944, 5.732], [7.467, 2.858, 7.648], [7.905, 6.789, 12.024], [4.949, 6.403, 12.778], [5.794, 1.994, 11.278], [4.41, 3.12, 7.645], [1.981, 0.748, 6.146], [3.406, 3.464, 10.522], [2.297, 3.467, 11.746], [5.455, 9.027, 8.881], [0.833, 4.169, 13.765], [7.337, 3.072, 6.04], [9.196, 7.953, 7.586], [1.437, 8.235, 7.511], [0.01, 10.388, 10.605], [2.113, 8.135, 16.983], [0.286, 3.445, 18.964], [2.1, 0.708, 22.186], [0.348, 7.107, 22.61], [4.991, 7.762, 15.647], [2.104, 9.955, 20.602], [6.202, 9.792, 17.121], [5.601, 9.962, 20.598], [9.1, 0.71, 22.184], [5.601, 7.435, 20.799], [-0.04, 7.479, 17.299], [5.6, 0.712, 22.183], [2.998, 5.962, 15.059], [6.085, 2.742, 17.353], [5.6, 2.185, 20.793], [6.789, 3.378, 15.371], [7.352, 8.549, 21.082], [7.351, 4.667, 22.555], [5.6, 5.962, 22.187], [0.352, 3.295, 21.084], [3.852, 4.666, 22.559], [6.606, 1.404, 15.178], [7.194, 8.497, 15.841], [2.249, 1.118, 15.652], [3.473, 0.507, 17.418], [0.869, 5.516, 17.426], [10.104, 6.186, 15.332], [1.977, 3.285, 16.432], [0.351, 4.665, 22.555], [9.101, 7.43, 20.789], [0.351, 8.744, 18.849], [7.354, 7.109, 22.609], [5.893, 6.612, 18.203], [7.352, 3.299, 21.081], [2.101, 7.428, 20.796], [9.087, 8.741, 16.501], [3.85, 8.547, 21.086], [9.167, 4.633, 18.478], [7.351, 9.917, 22.557], [0.349, 9.914, 22.553], [3.49, 5.591, 18.048], [2.101, 2.178, 20.794], [4.134, 1.674, 15.213], [5.576, 4.062, 13.932], [3.849, 7.108, 22.614], [4.219, 7.314, 17.528], [9.102, 2.181, 20.795], [7.397, 3.92, 19.013], [3.9, 3.305, 18.956], [2.134, 4.115, 18.385], [3.85, 3.298, 21.084], [4.96, 5.878, 14.686], [4.98, 8.927, 12.147], [2.099, 9.723, 18.307], [2.1, 5.958, 22.188], [5.6, 4.713, 20.6], [3.85, 1.858, 22.61], [3.852, 9.916, 22.559], [5.53, 4.56, 18.372], [7.35, 1.859, 22.608], [9.098, 9.958, 20.599], [0.951, 0.33, 17.035], [5.334, 1.104, 16.762], [9.102, 4.708, 20.598], [0.351, 1.856, 22.613], [1.592, 1.688, 13.686], [1.363, 4.965, 15.452], [3.855, 8.696, 18.929], [9.1, 5.961, 22.182], [9.088, 6.546, 18.287], [0.352, 8.544, 21.081], [2.103, 4.707, 20.603], [4.335, 2.714, 13.577], [5.444, 9.657, 18.831], [2.811, 9.964, 14.594], [7.049, 4.935, 12.599], [2.712, 8.178, 15.123], [7.434, 8.88, 11.703], [4.992, 10.279, 13.915], [5.568, 4.839, 16.313], [1.814, 10.376, 13.046], [9.742, 10.219, 17.648], [6.998, 9.263, 14.096], [7.433, 6.562, 15.243], [8.206, 4.368, 14.12], [8.494, 4.387, 16.515]]}, "run_times": ["melt and quench of 2 cells with the learned potential PET-MAD, 64 runs (158 atoms): 1,985 to 5,179 s each on 4 vCPUs (AMD EPYC, Intel Xeon).", "r²SCAN relaxation, 127 runs (158 atoms): 90 to 595 s each on 16 vCPUs (AMD EPYC, Intel Xeon).", "HSE06 single point, 4 runs (158 atoms): 403 to 1,016 s each on 16 vCPUs (AMD EPYC, Intel Xeon)."]}